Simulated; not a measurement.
{"material": "amorphous SiO₂/largely crystalline HfO₂ with an oxide layer of 50% Dy and 50% In, at 3.6×10¹⁴ cations/cm²", "family": "thinner and thicker dipole layers between amorphous silica and largely crystalline hafnia", "design": {"dopant": "Dy", "codopant": "In", "share": 50, "cations": 4}, "added_cations_1e14_per_cm2": {"Dy": 1.81, "In": 1.81}, "method": "Learned potentials made this structure. NEP89 quenched the two films, and PET-MAD relaxed them, and then, with every mass set to 25 u, melted the middle of the stack at 5000 K, held it at 3200 K for 4.5 ps, cooled it to 1400 K in 9 ps and then to 100 K, and relaxed it. r²SCAN in our DFT code at 500 eV (PAW, Γ point, dipole correction) then relaxed it for up to 12 steps, towards 0.12 eV/Å. Atoms tagged 0 stayed where the potentials put them, and those tagged 2 moved as one body. The undoped stacks' and crystalline oxides' values were calculated beforehand in our DFT code, with the same PAW files. A threshold shift is the vacuum step of a blank, which is the same stack with a layer of HfO₂, less this stack's. The learned potential is poor for open 4f shells, so it melted Y in place of Dy, and only the DFT relaxation tells the two apart. There Dy is trivalent, with its 4f electrons held in the core, so their levels are left out of the gap. The blank's layer has as many cations as this one. What HSE06 adds to the blank is taken from a blank with eight. No cell was tested for whether bonds still join the silica to the hafnia.", "check_against_measurements": "At this dose the method failed its check. With La, Al and Y, mean shifts from the blank were 0.165 V off, where predicting no shift gives 0.166, though the three came out in the measured order. From the stack with no layer, which wasn't the check's zero, they were 0.05 V off. The measured values were interpolated or scaled from other doses, and the other elements and quantities are unchecked at this one. Measured with Dy alone, in other stacks: about −0.25 V from a 1 nm cap, of which an unknown share reached the interface (Van Elshocht et al., Journal of Vacuum Science and Technology B 27, 209, 2009). No measured shift was compared for In.", "limits": "There is no silicon channel, gate metal or fixed charge, and the layer was put at the interface by hand. The potentials have no explicit long-range electrostatics. PET-MAD's energies favour large dipoles more than r²SCAN's do, so it probably exaggerates differences between layers. The slab's free faces can set its gap. The melt's height is fixed by an assumed volume for each oxide, which the added thickness mostly repeats.", "note": "This is one small glass. Its step scatters from glass to glass by 0.6 to 1.2 V, depending on the layer, so only the mean of many is a prediction. A state's shares are as our DFT code divides it among the atoms, and another division would give other shares.", "caution": "Some of these results are doubtful; see the notes after them.", "zero_of_the_shifts": "The blank only adds HfO₂ to HfO₂, which should shift nothing, yet its vacuum step lies 0.21 ± 0.05 V from that of the stack with no layer, for an unknown cause. So the zero of these shifts is unsure by about that much, and those from the blank were mostly more negative than the measured ones. This layer's mean shift is negative from the blank and positive from the stack with no layer, so the calculation doesn't show which way it moves a threshold.", "threshold_shift_of_all_cells_V": {"mean": -0.118, "standard_error": 0.064, "cells": 128, "mean_from_the_stack_with_no_layer": 0.095}, "r2SCAN": {"vacuum_step_hafnia_less_silica_eV": -1.0, "slab_gap_eV": 3.866, "highest_filled_state_shares": {"O": 0.95, "Si": 0.02, "Hf": 0.01, "Dy": 0.02, "In": 0.0}, "lowest_empty_state_shares": {"O": 0.57, "Si": 0.05, "Hf": 0.07, "Dy": 0.03, "In": 0.28}, "threshold_shift_V": -0.388, "largest_force_left_eV_per_angstrom": 0.088, "dopants": {"Dy": {"effective_coordination_number": 5.29, "oxygen_bond_angstrom": 2.303, "share_of_its_oxygens_on_Si": 0.36, "share_of_its_oxygens_on_Hf": 0.82}, "In": {"effective_coordination_number": 4.58, "oxygen_bond_angstrom": 2.109, "share_of_its_oxygens_on_Si": 0.45, "share_of_its_oxygens_on_Hf": 0.64}}, "Si_O_Si_bridges": 43, "oxygens_on_one_Si": 10, "O_O_bonds": 0}, "structure_from_the_learned_potentials": {"cell_angstrom": [10.5, 10.5, 28.0], "elements": "O O Si O Si O O O O O Si Si O O O O O O O Si O O Si O O O O O Si O O O O Si O Si O Si O O Si O O O Si O O O Si O Si Si Si Si Si O O O O O O O O O Si Si Si Si O Si O Si O O O Hf O O O O O O O Hf Hf O O O O O Hf Hf O O O O O O Hf Hf O O Hf O Hf O O Hf Hf O Hf Hf O O Hf O Hf O O Hf O O O O O O Hf O Hf O O Hf O O O Hf O Hf Hf O O Hf Hf O Dy O In Dy O O In O O O", "tags": "1110110010000111110001001100101010111010100110110100000000110000011111112122121211122221112122111121111112211221122212222121222211221112112221121111111111", "positions_angstrom": [[2.082, 3.452, 12.01], [10.224, 4.648, 9.572], [1.223, 0.691, 9.33], [2.556, 7.418, 8.757], [2.537, 1.834, 11.837], [8.705, 2.861, 15.924], [2.048, 0.667, 7.93], [3.734, 3.728, 5.996], [1.27, 9.641, 9.859], [0.396, 8.59, 7.712], [4.088, 7.032, 8.406], [5.14, 9.681, 6.877], [4.251, 5.845, 7.319], [7.856, 1.764, 10.909], [6.271, 2.248, 13.302], [8.008, 3.888, 12.389], [0.179, 7.292, 9.917], [0.802, 5.659, 11.775], [7.866, 5.01, 7.607], [4.957, 4.532, 6.681], [5.914, 10.472, 8.079], [8.335, 10.409, 9.151], [1.022, 4.642, 8.57], [4.654, 8.32, 7.617], [5.963, 10.025, 13.023], [6.389, 9.153, 10.336], [7.579, 8.41, 7.908], [7.849, 2.363, 8.347], [9.246, 4.331, 15.443], [9.134, 9.117, 5.835], [1.782, 1.135, 13.072], [1.551, 3.405, 7.658], [7.135, 4.327, 9.943], [1.189, 8.236, 9.06], [4.337, 0.805, 14.727], [10.185, 5.932, 10.606], [4.953, 7.91, 12.051], [7.139, 3.821, 8.427], [3.472, 5.722, 11.822], [9.204, 5.132, 5.464], [2.182, 4.923, 11.305], [6.347, 9.361, 5.802], [3.873, 10.435, 6.204], [2.228, 4.855, 9.67], [6.311, 8.87, 11.958], [7.524, 7.031, 5.721], [6.116, 5.639, 11.882], [3.788, 3.252, 14.261], [2.306, 0.413, 6.346], [2.192, 1.495, 10.326], [7.704, 5.474, 6.059], [7.001, 9.549, 8.902], [0.225, 5.644, 5.852], [2.143, 3.384, 6.116], [7.676, 8.526, 6.282], [5.615, 3.677, 7.898], [6.231, 4.824, 5.652], [2.024, 1.841, 5.613], [4.865, 6.605, 9.744], [10.266, 1.456, 9.398], [0.423, 7.21, 5.396], [0.58, 5.734, 7.446], [1.295, 9.807, 5.68], [1.266, 4.502, 5.287], [0.193, 8.676, 6.121], [4.838, 6.471, 11.364], [7.479, 4.984, 11.355], [8.606, 1.441, 9.494], [8.719, 6.054, 11.245], [7.689, 2.297, 12.46], [4.118, 1.715, 12.105], [4.675, 2.023, 13.626], [9.257, 6.91, 20.878], [7.735, 0.435, 18.969], [7.507, 9.663, 22.652], [5.76, 8.374, 22.272], [2.538, 2.681, 17.379], [2.262, 4.39, 20.688], [7.567, 0.418, 15.358], [4.011, 1.98, 22.711], [3.707, 0.4, 19.061], [0.127, 4.302, 14.589], [7.019, 8.051, 15.307], [9.263, 3.132, 22.276], [0.509, 0.546, 21.178], [5.765, 4.382, 20.691], [0.513, 1.98, 22.705], [0.358, 3.034, 18.59], [9.668, 5.091, 16.914], [7.659, 3.063, 18.539], [9.258, 8.375, 22.27], [0.568, 6.827, 17.1], [4.004, 9.664, 22.646], [7.508, 7.223, 22.699], [10.337, 9.488, 14.297], [0.776, 1.525, 15.408], [4.021, 4.988, 19.002], [7.576, 5.594, 18.834], [7.509, 5.791, 21.172], [5.882, 4.428, 18.426], [5.627, 5.968, 16.965], [0.613, 0.277, 19.077], [7.319, 1.428, 17.236], [0.547, 5.612, 19.003], [9.209, 9.565, 18.592], [4.006, 7.225, 22.698], [4.009, 4.42, 22.644], [2.166, 4.315, 18.537], [9.462, 0.696, 14.822], [0.505, 9.666, 22.643], [4.007, 5.794, 21.172], [5.875, 9.756, 15.025], [0.516, 8.357, 18.381], [7.513, 1.978, 22.713], [4.01, 0.546, 21.184], [0.511, 4.421, 22.639], [3.764, 7.018, 16.532], [5.763, 9.633, 20.693], [2.26, 6.913, 20.874], [5.763, 3.129, 22.279], [2.262, 1.661, 20.89], [7.916, 8.204, 18.134], [5.759, 6.907, 20.882], [9.486, 0.472, 17.048], [2.256, 9.636, 20.688], [9.261, 4.386, 20.689], [2.262, 3.132, 22.274], [5.762, 1.657, 20.897], [2.378, 9.418, 18.676], [5.599, 2.783, 17.291], [9.26, 1.661, 20.892], [7.511, 0.544, 21.185], [3.538, 7.904, 18.196], [9.498, 7.51, 16.144], [2.254, 10.47, 16.891], [2.258, 8.377, 22.267], [5.755, 0.112, 16.943], [7.602, 6.837, 16.774], [0.508, 5.796, 21.166], [7.514, 4.419, 22.647], [9.253, 9.636, 20.692], [9.225, 4.204, 18.675], [0.818, 1.459, 17.446], [0.509, 7.225, 22.694], [2.128, 9.776, 14.804], [8.208, 5.504, 14.965], [1.726, 3.062, 14.3], [8.912, 7.606, 14.0], [7.686, 8.22, 12.448], [8.918, 1.598, 13.202], [4.105, 1.303, 17.171], [1.847, 7.761, 15.837], [2.286, 5.539, 16.939], [4.2, 8.56, 15.307]]}, "structure_after_r2SCAN": {"cell_angstrom": [10.5, 10.5, 28.0], "elements": "O O Si O Si O O O O O Si Si O O O O O O O Si O O Si O O O O O Si O O O O Si O Si O Si O O Si O O O Si O O O Si O Si Si Si Si Si O O O O O O O O O Si Si Si Si O Si O Si O O O Hf O O O O O O O Hf Hf O O O O O Hf Hf O O O O O O Hf Hf O O Hf O Hf O O Hf Hf O Hf Hf O O Hf O Hf O O Hf O O O O O O Hf O Hf O O Hf O O O Hf O Hf Hf O O Hf Hf O Dy O In Dy O O In O O O", "tags": "1110110010000111110001001100101010111010100110110100000000110000011111112122121211122221112122111121111112211221122212222121222211221112112221121111111111", "positions_angstrom": [[2.293, 3.504, 12.0], [10.222, 4.615, 9.554], [1.286, 0.696, 9.358], [2.556, 7.418, 8.757], [2.795, 1.89, 11.801], [9.181, 3.119, 15.78], [2.048, 0.667, 7.93], [3.734, 3.728, 5.996], [1.306, 9.638, 9.87], [0.396, 8.59, 7.712], [4.088, 7.032, 8.406], [5.14, 9.681, 6.877], [4.251, 5.845, 7.319], [8.019, 1.794, 10.896], [6.624, 2.248, 13.275], [8.193, 3.992, 12.319], [0.206, 7.279, 9.916], [0.775, 5.611, 11.746], [7.866, 5.01, 7.607], [4.957, 4.532, 6.681], [5.914, 10.472, 8.079], [8.338, 10.422, 9.127], [1.022, 4.642, 8.57], [4.654, 8.32, 7.617], [6.209, 10.094, 12.959], [6.433, 9.121, 10.33], [7.579, 8.41, 7.908], [7.849, 2.363, 8.347], [9.729, 4.591, 15.333], [9.134, 9.117, 5.835], [2.187, 1.15, 13.077], [1.551, 3.405, 7.658], [7.107, 4.305, 9.943], [1.189, 8.236, 9.06], [4.701, 0.936, 14.661], [10.17, 5.915, 10.566], [5.111, 7.924, 12.114], [7.139, 3.821, 8.427], [3.439, 5.88, 11.809], [9.204, 5.132, 5.464], [2.211, 4.976, 11.289], [6.347, 9.361, 5.802], [3.873, 10.435, 6.204], [2.235, 4.875, 9.659], [6.481, 8.87, 11.955], [7.524, 7.031, 5.721], [6.105, 5.594, 11.873], [4.25, 3.412, 14.151], [2.306, 0.413, 6.346], [2.283, 1.497, 10.342], [7.704, 5.474, 6.059], [7.001, 9.549, 8.902], [0.225, 5.644, 5.852], [2.143, 3.384, 6.116], [7.676, 8.526, 6.282], [5.615, 3.677, 7.898], [6.231, 4.824, 5.652], [2.024, 1.841, 5.613], [4.879, 6.655, 9.755], [10.327, 1.447, 9.371], [0.423, 7.21, 5.396], [0.58, 5.734, 7.446], [1.295, 9.807, 5.68], [1.266, 4.502, 5.287], [0.193, 8.676, 6.121], [4.877, 6.519, 11.378], [7.497, 5.019, 11.314], [8.669, 1.444, 9.456], [8.674, 6.122, 11.073], [8.011, 2.384, 12.416], [4.404, 1.865, 11.999], [5.021, 2.114, 13.519], [9.84, 7.126, 20.777], [8.304, 0.646, 18.851], [8.091, 9.879, 22.551], [6.343, 8.59, 22.171], [3.091, 2.908, 17.263], [2.845, 4.606, 20.588], [8.13, 0.589, 15.237], [4.594, 2.196, 22.61], [4.274, 0.619, 18.946], [0.685, 4.593, 14.61], [7.581, 8.277, 15.277], [9.847, 3.347, 22.176], [1.092, 0.762, 21.077], [6.348, 4.598, 20.591], [1.096, 2.196, 22.604], [0.907, 3.278, 18.437], [10.023, 5.395, 16.829], [8.233, 3.272, 18.429], [9.841, 8.591, 22.17], [1.121, 7.059, 16.96], [4.588, 9.88, 22.545], [8.092, 7.438, 22.598], [10.795, 9.69, 14.17], [1.26, 1.802, 15.337], [4.587, 5.211, 18.889], [8.131, 5.808, 18.786], [8.092, 6.007, 21.071], [6.446, 4.642, 18.336], [6.232, 6.161, 16.88], [1.18, 0.499, 18.985], [7.886, 1.65, 17.124], [1.112, 5.832, 18.875], [9.804, 9.806, 18.493], [4.589, 7.44, 22.597], [4.592, 4.636, 22.543], [2.729, 4.54, 18.427], [10.009, 0.914, 14.681], [1.088, 9.881, 22.542], [4.591, 6.009, 21.071], [6.414, 9.938, 14.965], [1.1, 8.589, 18.232], [8.096, 2.194, 22.612], [4.593, 0.762, 21.083], [1.094, 4.637, 22.539], [4.35, 7.193, 16.474], [6.346, 9.849, 20.593], [2.843, 7.129, 20.773], [6.347, 3.344, 22.178], [2.845, 1.876, 20.789], [8.575, 8.387, 18.046], [6.342, 7.122, 20.781], [10.044, 0.699, 16.931], [2.84, 9.852, 20.587], [9.845, 4.601, 20.588], [2.845, 3.348, 22.173], [6.345, 1.873, 20.796], [2.954, 9.628, 18.575], [6.155, 3.004, 17.204], [9.843, 1.877, 20.792], [8.094, 0.759, 21.084], [4.107, 8.098, 18.124], [10.076, 7.727, 15.976], [2.783, 10.682, 16.794], [2.841, 8.592, 22.167], [6.303, 0.362, 16.821], [8.215, 7.018, 16.716], [1.091, 6.011, 21.066], [8.097, 4.635, 22.546], [9.836, 9.852, 20.591], [9.775, 4.426, 18.589], [1.372, 1.672, 17.351], [1.093, 7.441, 22.593], [2.708, 9.951, 14.712], [8.741, 5.76, 14.768], [2.229, 3.311, 14.302], [9.333, 7.86, 13.892], [7.887, 8.255, 12.401], [9.341, 1.792, 13.073], [4.647, 1.535, 17.063], [2.428, 7.95, 15.731], [2.843, 5.734, 16.824], [4.782, 8.743, 15.301]]}, "notes_on_the_results": {"known_limit": "Where our DFT code holds a lanthanide's 4f shell in the core, it uses pslibrary's PAW files with an added f projector. That projector was set by agreement with VASP, so a repeat in VASP isn't wholly independent. "}, "run_times": ["melt and quench of 2 cells with the learned potential PET-MAD, 64 runs (154 atoms): 1,740 to 5,097 s each on 4 vCPUs (AMD EPYC, Intel Xeon).", "r²SCAN relaxation in our DFT code, 128 runs (154 atoms): 79 to 1,364 s each on 16 vCPUs (AMD EPYC, Intel Xeon).", "HSE06 single point in our DFT code, 4 runs (154 atoms): 399 to 471 s each on 16 vCPUs (AMD EPYC)."]}